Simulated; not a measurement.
{"formula": "Tl3Ca2NpSe6", "space_group": "C2/m", "property": "altermagnetism and spin splitting", "method": {"name": "r²SCAN+rVV10", "program": "dft", "known_error": "Its classing of a given order agreed with a second analysis for all 137 antiferromagnets in our tests, so it is as sure as the calculated order and structure."}, "notes": ["The values leave out spin–orbit coupling.", "The remaining notes are on the crystal's structure and ground state.", "A partly filled 5f shell has several states in r²SCAN, and a calculation can end in one that is up to 0.1 eV per atom above the lowest, with another gap and another ranking of the magnetic orders.", "The moments on neptunium are the spins alone, without the orbital moment, which opposes the spin and is usually as large or larger. The real moments on neptunium, and their order, may be quite different, or they may vanish.", "r²SCAN puts the filled 5f levels of neptunium too high and the empty ones too low, so the real gap may be much wider than r²SCAN's.", "The ground state's band edges weren't searched for again with spin–orbit coupling, so its gap with that may be too wide. The ground state's two gaps alone don't show whether spin–orbit coupling has inverted the bands.", "r²SCAN+rVV10 can choose the wrong magnetic order, or give one to a crystal that really has none."], "structure": {"cell": {"a": 7.257, "b": 12.489, "c": 7.97, "beta": 107.5}, "sites": [["Tl", "2a", 0, 0, 0], ["Tl", "4g", 0, 0.3285, 0], ["Ca", "4h", 0, 0.165, 0.5], ["Np", "2d", 0, 0.5, 0.5], ["Se", "4i", 0.2596, 0, 0.7173], ["Se", "8j", 0.225, 0.344, 0.7073]], "relaxed_in": "r²SCAN+rVV10", "starting_structure": "a calculated one from the Alexandria database"}, "values": {"is_altermagnet": false, "largest_spin_moment_within_a_sphere_μB": 2.67}, "ground_state": {"method": "r²SCAN+rVV10", "program": "dft", "energy_above_hull_meV_per_atom": 47, "magnetic_order": "antiferromagnetic"}, "notes_on_the_results": {"notes": ["In the calculated order, spins are parallel out to 7.26 Å, and opposed in all of the Np–Np pairs at 7.97 Å and in all at 9.02 Å. The real crystal's pattern can be another.", "It isn't an altermagnet, since a translation takes one spin's atoms to the other's, which makes the two spins' bands the same at every k-point. None of the orders that were searched is one."]}}